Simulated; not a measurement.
{"formula": "CaYbI4", "space_group": "P2/m", "property": "refractive index and optical absorption", "method": {"name": "r²SCAN+rVV10 by independent particles, moved to HSE06's gap, without excitons, local fields, phonons or spin–orbit coupling", "program": "dft", "known_error": "We have no test on compounds of ytterbium, and in our tests on 54 other crystals with direct gaps over 1.2 eV, it missed the refractive index measured below the gap by 3% on average."}, "notes": ["The onsets share the error of HSE06's gap. In our tests on two compounds of divalent ytterbium, HSE06's gap without spin–orbit coupling was 0.3 and 0.85 eV narrower than the measured one.", "HSE06 puts ytterbium's filled 4f levels too high, so a gap that starts from them is too narrow, and far too narrow with the coupling.", "The remaining notes are on the crystal's structure and ground state.", "r²SCAN binds trivalent Yb too weakly, by about 0.6 eV for each Yb atom beyond its usual error, and divalent YbCl₂ by 0.4, in our tests against measurement.", "r²SCAN puts ytterbium's filled 4f states too high, so the real gap may be much wider than r²SCAN's.", "The ground state's two gaps alone don't show whether spin–orbit coupling has inverted the bands.", "With spin–orbit coupling a gap in r²SCAN+rVV10 is usually too narrow, unless the bands are inverted, so it needn't be nearer the real one than the gap without."], "caution": "Some of these results are doubtful; see the notes after them.", "values": {"refractive_index_at_long_wavelengths": 1.9, "electronic_permittivity": 3.59, "refractive_index_at_589_nm": 1.95, "refractive_index_at_589_nm_by_polarisation": {"perpendicular to the ab plane": 1.9, "along b": 1.98, "along a": 1.98}, "birefringence_at_long_wavelengths": 0.052, "birefringence_at_589_nm": 0.074, "abbe_number": 18, "onset_of_direct_absorption_at_1_per_μm_eV": 3.05, "onset_above_band_gap_eV": 0.04, "onset_of_direct_absorption_at_10_per_μm_eV": 7.0, "direct_absorption_at_589_nm_per_μm": 0, "efficiency_of_an_ideal_solar_cell_0.5_μm_thick_by_direct_absorption_percent": 4.0}, "structure": {"cell": {"a": 7.688, "b": 4.438, "c": 7.472, "beta": 110.06}, "sites": [["Ca", "1a", 0, 0, 0], ["Yb", "1e", 0.5, 0.5, 0], ["I", "2m", 0.2504, 0, 0.7467], ["I", "2n", 0.2527, 0.5, 0.2535]], "relaxed_in": "r²SCAN+rVV10", "starting_structure": "a calculated one from the Alexandria database"}, "ground_state": {"method": "r²SCAN+rVV10", "program": "dft", "energy_above_hull_meV_per_atom": 2, "magnetic_order": "none"}, "notes_on_the_results": {"notes": ["The shift to HSE06's gap, of 2.21 eV, is probably set by d or f levels. It would then be false for the other transitions, and this spectrum far from the real one.", "Every transition is moved up by 2.21 eV, which makes the least direct gap 3.02 eV, as in HSE06. That is also its band gap, to within 0.02 eV.", "The transition across r²SCAN+rVV10's least direct gap, at Γ, is weak: its Kane energy 2|p|²/m is 0.07 eV, as a mean over polarisations. That is summed over the 3 transitions within about 0.03 eV of the lowest. No transition at that point up to 3.0 eV higher has a mean Kane energy of 1 eV.", "The polarisations' onsets lie close together: their spread, from where one reaches 1 per μm to where all do, is 0.07 eV.", "Up to 10 eV, the mean ε₂, smoothed by 0.1 eV, has peaks of 0.95 at 3.5 eV, 0.41 at 5.5 eV, 6.3 at 7.4 eV and 7.4 at 9.0 eV.", "Sunlight (AM1.5G) offers 1.8 mA/cm² above the band gap of 3.01 eV, of which a film 500 nm thick on a mirror, with no reflection at its front, absorbs 1.6. With only the radiative loss of a perfect absorber with that gap, a film's efficiency would be 4.0%. That is as uncertain as the absorption near the edge.", "The shift exceeds the gap that it corrects, so the strength of the absorption near the edge is uncertain. Local fields would lower the index and the absorption most for light polarised perpendicular to its layers. In our tests on four layered semiconductors, that index less the one within the layers was 0.2 to 0.6 too high, so a large birefringence may be half the real one, and a small one many times too small or of the wrong sign. If p, d or f levels of I form a band edge, spin–orbit coupling mixes them, which can brighten a weak or forbidden transition, though not one that parity forbids. r²SCAN+rVV10 misplaces the f levels of Yb, so the transitions from or to them are unreliable.", "Spin–orbit coupling, which is left out, narrows the least direct gap by 0.61 eV, and may move the onsets by as much. The Abbe number would be lower, with the edge so near to blue light. A solar cell's efficiency could be far from this one."]}, "run_times": {"this_property": ["HSE06 single point with band energies (6 atoms, 54 k-points, bands at 6 k-points): 2.3 min on 16 vCPUs (Intel Xeon).", "r²SCAN+rVV10 single point with independent-particle optics (6 atoms, 140 k-points, 70-point k-mesh for the optics, 102 bands, k·p interpolation between the k-points): 94 s on 4 vCPUs (Intel Xeon).", "r²SCAN+rVV10 single point with independent-particle optics (6 atoms, 140 k-points, 1 k-point for the optics, 22 empty bands): 47 s on 4 vCPUs (Intel Xeon).", "Together these used 47 vCPU-minutes."]}}